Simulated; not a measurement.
{"formula": "Cs2CaZnF6", "space_group": "P-3m1", "property": "spin–orbit splittings at the band edges", "method": {"name": "r²SCAN with spin–orbit coupling", "program": "dft", "known_error": "In our tests on 11 semiconductors with no atom heavier than tellurium, r²SCAN's split-off energies were typically 5% under the measured ones (in Carrier and Wei, arXiv:cond-mat/0403409), while its gaps are usually too narrow, and its spin splittings have had only one test against measurement (Sakano et al., arXiv:1205.3005)."}, "notes": ["The bands, and so the gap, were made self-consistent with spin–orbit coupling, with no atom moved.", "The crystal has an inversion, which with time reversal keeps every level twofold, so no band's spins are split.", "The remaining notes are on the crystal's structure and ground state.", "The gap of a halide in r²SCAN is typically 25 to 35% too narrow, by our tests."], "structure": {"cell": {"a": 6.372, "c": 5.748}, "sites": [["Cs", "2d", "1/3", "2/3", 0.3283], ["Ca", "1a", 0, 0, 0], ["Zn", "1b", 0, 0, 0.5], ["F", "6i", 0.1442, 0.8558, 0.723]], "relaxed_in": "r²SCAN", "starting_structure": "a calculated one from the Alexandria database"}, "values": {"r²SCAN_gap_without_the_coupling_eV": 5.9, "r²SCAN_gap_with_the_coupling_eV": 5.89, "valence_top_at": "Γ", "conduction_bottom_at": "Γ", "valence_spin_splitting_meV": 0, "valence_spin_splitting_coefficient_α_eV_Å": 0, "conduction_spin_splitting_meV": 0, "conduction_spin_splitting_coefficient_α_eV_Å": 0}, "ground_state": {"method": "r²SCAN", "program": "dft", "energy_above_hull_meV_per_atom": 84, "magnetic_order": "none"}, "notes_on_the_results": {"notes": ["Without the coupling, neither edge is a threefold level that lies clear of the other bands, so no split-off energy is given."]}, "run_times": {"this_property": ["r²SCAN+SOC single point with band energies (10 atoms, 48 k-points, with a search for the band edges over many further k-points): 9 s on 16 vCPUs (Intel Xeon)."]}}